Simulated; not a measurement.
{"formula": "LaMgCrSnO6", "space_group": "Pc", "property": "band gap", "method": {"name": "HSE06, without phonons or spin–orbit coupling, but for the values that name the coupling", "program": "dft", "known_error": "In our tests on 44 magnetic insulators of 3d metals, HSE06 missed the measured gap, mostly an edge of absorption, by 0.7 eV on average, and was usually too wide."}, "notes": ["Excitations within a partly filled d shell can absorb light far below this gap.", "That is with the moments along c, and is only an estimate, since a magnet's band edges may be other states in the two methods.", "The remaining notes are on the crystal's structure and ground state.", "r²SCAN+U can choose the wrong magnetic order, or give one to a crystal that really has none."], "caution": "The crystal's structure or ground state is in some doubt; see the notes after the results.", "structure": {"cell": {"a": 5.387, "b": 5.569, "c": 9.408, "beta": 124.41}, "sites": [["La", "2a", 0, 0.2139, 0], ["Mg", "2a", 0.4596, 0.3095, 0.5002], ["Cr", "2a", 0.2392, 0.2512, 0.7489], ["Sn", "2a", 0.7409, 0.2491, 0.2526], ["O", "2a", 0.0301, 0.4744, 0.8101], ["O", "2a", 0.1163, 0.0524, 0.3125], ["O", "2a", 0.3989, 0.4826, 0.187], ["O", "2a", 0.4849, 0.0584, 0.6874], ["O", "2a", 0.5736, 0.3038, 0.9952], ["O", "2a", 0.8531, 0.2242, 0.5032]], "relaxed_in": "r²SCAN+U (U = 1 eV on Cr)", "starting_structure": "a calculated one from the Alexandria database"}, "values": {"band_gap_eV": 4.09, "gap_type": "direct", "valence_top_at": "Γ", "conduction_bottom_at": "Γ", "least_direct_gap_eV": 4.09, "band_gap_with_spin_orbit_eV": 4.09, "sizes_of_the_largest_moments_within_atomic_spheres_μB": {"Cr": 2.43}}, "ground_state": {"method": "r²SCAN+U", "program": "dft", "energy_above_hull_meV_per_atom": 136, "band_gap_eV": 2.73, "band_gap_with_spin_orbit_eV": 2.73, "magnetic_order": "ferromagnetic", "kind_of_order_is_decided_in_this_method": false}, "notes_on_the_results": {"notes": ["Both edges belong to the majority spin.", "Spin–orbit coupling doesn't change the gap in r²SCAN+U on this structure, and so is taken not to change HSE06's.", "The remaining notes are on the crystal's structure and ground state.", "The magnetic order is undecided, since the lowest states are too close to rank with confidence.", "The gap depends on the order: in r²SCAN+U and on the same k-points, another state, with opposed spins and no net moment, has a gap that is 0.26 eV wider."]}, "run_times": {"this_property": ["HSE06 single point with band energies (20 atoms, 36 k-points, bands at 8 k-points, spin-polarised): 72 s on 16 vCPUs (AMD EPYC)."]}}